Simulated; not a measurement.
{"material": "amorphous SiO₂/largely crystalline HfO₂ with an oxide layer of 75% Mg and 25% Sr", "family": "dipole layers between amorphous silica and largely crystalline hafnia", "design": {"dopant": "Sr", "codopant": "Mg", "share": 75}, "added_cations_1e14_per_cm2": {"Mg": 5.44, "Sr": 1.81}, "method": "Learned potentials made this structure. NEP89 quenched the two films, and PET-MAD relaxed them, and then, with every mass set to 25 u, melted the middle of the stack at 5000 K, held it at 3200 K for 4.5 ps, cooled it to 1400 K in 9 ps and then to 100 K, and relaxed it. r²SCAN at 500 eV (PAW, Γ point, dipole correction) then relaxed it for up to 12 steps, towards 0.12 eV/Å. Atoms tagged 0 stayed where the potentials put them, and those tagged 2 moved as one body. The undoped stacks' and crystalline oxides' values were calculated beforehand in the DFT code, with the same PAW files. A threshold shift is the vacuum step of a blank, which is the same stack with a layer of HfO₂, less this stack's.", "check_against_measurements": "This method missed its check: for six elements, differences between mean shifts were 0.32 V off, where 0.25 was allowed and predicting no change gives 0.44. That supports a large change's direction, and not its size. The other quantities are unchecked. Measured with Sr alone, in other stacks: the most negative of five caps of unknown dose (Kirsch et al., Applied Physics Letters, 2008), whose shifts were 0.25 to 0.6 V in size (Sivasubramani et al., VLSI Symposium 2007).", "limits": "There is no silicon channel, gate metal or fixed charge, and the layer was put at the interface by hand. The potentials have no explicit long-range electrostatics. PET-MAD's energies favour large dipoles more than r²SCAN's do, so it probably exaggerates differences between layers. The slab's free faces can set its gap. The melt's height is fixed by an assumed volume for each oxide, which the added thickness mostly repeats.", "note": "This is one small glass. Its step scatters from glass to glass by 0.6 to 1.2 V, depending on the layer, so only the mean of many is a prediction. A state's shares are as the DFT code divides it among the atoms, and another division would give other shares.", "zero_of_the_shifts": "The blank only adds HfO₂ to HfO₂, which should shift nothing, yet its vacuum step lies 0.26 ± 0.05 V from that of the stack with no layer, for an unknown cause. So the zero of these shifts is unsure by about that much, and those from the blank were mostly more negative than the measured ones.", "threshold_shift_of_all_cells_V": {"mean": -0.595, "standard_error": 0.08, "cells": 128, "mean_from_the_stack_with_no_layer": -0.33}, "r2SCAN": {"vacuum_step_hafnia_less_silica_eV": -1.865, "slab_gap_eV": 3.633, "highest_filled_state_shares": {"O": 0.95, "Si": 0.02, "Hf": 0.0, "Mg": 0.0, "Sr": 0.02}, "lowest_empty_state_shares": {"O": 0.48, "Si": 0.01, "Hf": 0.44, "Mg": 0.05, "Sr": 0.01}, "threshold_shift_V": 0.496, "largest_force_left_eV_per_angstrom": 0.101, "dopants": {"Mg": {"effective_coordination_number": 4.03, "oxygen_bond_angstrom": 2.005, "share_of_its_oxygens_on_Si": 0.61, "share_of_its_oxygens_on_Hf": 0.44}, "Sr": {"effective_coordination_number": 4.54, "oxygen_bond_angstrom": 2.537, "share_of_its_oxygens_on_Si": 0.89, "share_of_its_oxygens_on_Hf": 0.22}}, "Si_O_Si_bridges": 42, "oxygens_on_one_Si": 13, "O_O_bonds": 0}, "structure_from_the_learned_potentials": {"cell_angstrom": [10.5, 10.5, 28.0], "elements": "O O Si O O O O Si Si O O Si O O O Si O O Si Si Si O O Si O O O Si O O Si Si O O O O O Si Si O O O Si Si O O Si O O Si O O O O O O O O O Si O Si Si O O O O Si Si O O Si Hf O O O Hf Hf O O O Hf O Hf O Hf Hf O O Hf Hf O O O O Hf O O O O Hf Hf O Hf Hf O O O O O O O O O Hf Hf Hf Hf O O O O O Hf O O Hf O O O O Hf O O O Hf Hf O O O Hf O O O Mg Sr Sr Mg O Mg O O O O O Mg O O Mg Mg", "tags": "1000101110101100011011011111001100111011010100010001010111100101000010001122121211112122222221222112121221121122111212221221111111121222112212211111111111111111", "positions_angstrom": [[10.022, 1.51, 11.513], [0.514, 7.755, 7.9], [7.578, 5.099, 5.939], [5.448, 2.96, 7.293], [10.271, 9.497, 10.305], [6.96, 9.418, 5.721], [10.278, 7.256, 11.952], [7.456, 4.417, 12.321], [2.582, 0.536, 9.398], [1.35, 4.02, 5.354], [3.787, 5.974, 14.418], [0.034, 3.964, 6.339], [1.12, 1.28, 9.583], [5.372, 7.811, 11.8], [3.249, 5.728, 5.584], [6.077, 6.374, 8.192], [7.47, 6.648, 5.365], [9.886, 6.012, 9.664], [9.995, 0.67, 10.085], [3.808, 7.034, 6.349], [5.318, 2.794, 10.927], [6.846, 3.309, 11.337], [5.039, 7.69, 5.52], [9.34, 0.536, 15.621], [1.115, 5.104, 11.579], [8.142, 0.451, 10.471], [5.705, 1.322, 10.4], [5.35, 6.326, 11.181], [6.71, 7.757, 7.625], [0.316, 5.029, 7.53], [6.74, 0.314, 9.664], [3.021, 7.37, 13.979], [4.504, 6.445, 7.723], [2.979, 3.756, 7.426], [0.484, 3.935, 16.981], [2.979, 0.274, 10.928], [8.915, 4.907, 11.82], [4.164, 3.02, 8.25], [10.111, 5.783, 11.246], [6.712, 9.971, 12.632], [4.05, 3.232, 5.102], [1.9, 6.414, 9.577], [5.555, 2.891, 5.686], [9.521, 8.667, 11.462], [9.461, 0.794, 8.533], [3.743, 1.508, 8.658], [9.966, 0.881, 7.003], [6.109, 9.376, 10.058], [0.534, 10.145, 6.69], [2.902, 4.169, 5.834], [2.411, 9.718, 8.43], [6.129, 6.206, 9.785], [6.595, 4.036, 5.174], [6.262, 5.574, 12.31], [0.008, 2.388, 6.726], [8.26, 1.288, 14.658], [8.025, 8.072, 11.221], [3.868, 5.694, 11.122], [2.417, 7.273, 12.408], [0.559, 6.25, 8.541], [9.084, 4.483, 5.773], [6.619, 8.844, 11.498], [1.488, 8.949, 7.344], [4.683, 3.656, 9.665], [8.576, 0.774, 6.193], [6.12, 1.372, 5.511], [6.996, 5.216, 7.474], [7.029, 0.372, 6.447], [2.335, 6.2, 11.154], [2.605, 8.134, 6.458], [6.599, 0.377, 8.072], [6.583, 7.89, 6.001], [9.463, 3.716, 18.666], [2.824, 8.801, 19.17], [6.455, 5.471, 22.89], [1.536, 0.223, 21.084], [4.344, 3.434, 18.81], [2.647, 8.97, 21.366], [8.104, 1.746, 19.271], [9.313, 3.721, 20.886], [2.771, 2.518, 15.156], [1.567, 2.211, 16.654], [5.365, 9.442, 18.894], [6.903, 5.508, 17.47], [4.013, 1.973, 22.854], [1.748, 8.699, 17.207], [0.061, 0.22, 22.471], [4.066, 0.224, 20.89], [9.262, 1.973, 22.846], [2.65, 1.973, 21.375], [7.897, 5.47, 21.362], [9.26, 5.476, 22.842], [6.457, 8.966, 22.891], [2.945, 2.0, 19.268], [1.204, 1.971, 22.898], [5.312, 0.217, 22.475], [4.064, 3.72, 20.891], [3.139, 3.929, 17.285], [0.223, 2.16, 18.774], [6.783, 3.718, 21.083], [4.269, 7.133, 18.808], [5.31, 7.218, 22.469], [0.488, 7.042, 17.178], [5.311, 3.719, 22.476], [7.899, 1.97, 21.368], [8.307, 6.994, 17.169], [5.306, 1.633, 18.29], [1.534, 3.721, 21.085], [4.082, 8.606, 14.158], [8.164, 9.219, 19.193], [9.311, 7.22, 20.879], [6.783, 0.219, 21.081], [5.829, 4.493, 15.929], [7.505, 4.169, 13.877], [3.726, 0.149, 18.642], [0.058, 3.721, 22.474], [5.215, 8.561, 15.888], [2.647, 5.472, 21.368], [1.203, 5.473, 22.892], [9.315, 0.224, 20.884], [0.117, 5.422, 19.075], [4.061, 7.218, 20.884], [6.456, 1.967, 22.895], [9.973, 0.348, 18.899], [8.091, 5.468, 19.228], [8.136, 3.847, 17.148], [6.904, 0.12, 18.35], [3.668, 9.629, 16.792], [5.397, 5.2, 18.816], [5.618, 7.21, 17.327], [1.737, 7.909, 14.884], [0.058, 7.22, 22.466], [0.195, 8.955, 18.658], [1.53, 7.221, 21.074], [4.013, 8.969, 22.841], [7.897, 8.97, 21.36], [1.621, 5.443, 17.723], [1.647, 0.3, 17.636], [6.781, 7.22, 21.073], [1.205, 8.968, 22.891], [9.542, 7.204, 18.709], [9.262, 8.971, 22.836], [4.012, 5.473, 22.846], [0.23, 1.346, 15.485], [7.53, 3.092, 15.432], [4.426, 0.209, 12.69], [1.733, 2.384, 11.85], [3.881, 4.129, 15.421], [2.902, 5.535, 19.314], [8.435, 0.668, 12.58], [2.998, 7.019, 17.24], [9.644, 9.414, 15.453], [6.654, 9.812, 16.46], [4.308, 2.684, 12.155], [9.589, 9.532, 12.809], [8.034, 8.396, 15.875], [6.625, 7.485, 14.901], [8.839, 0.561, 17.204], [0.155, 8.548, 14.025], [5.973, 5.763, 14.333]]}, "structure_after_r2SCAN": {"cell_angstrom": [10.5, 10.5, 28.0], "elements": "O O Si O O O O Si Si O O Si O O O Si O O Si Si Si O O Si O O O Si O O Si Si O O O O O Si Si O O O Si Si O O Si O O Si O O O O O O O O O Si O Si Si O O O O Si Si O O Si Hf O O O Hf Hf O O O Hf O Hf O Hf Hf O O Hf Hf O O O O Hf O O O O Hf Hf O Hf Hf O O O O O O O O O Hf Hf Hf Hf O O O O O Hf O O Hf O O O O Hf O O O Hf Hf O O O Hf O O O Mg Sr Sr Mg O Mg O O O O O Mg O O Mg Mg", "tags": "1000101110101100011011011111001100111011010100010001010111100101000010001122121211112122222221222112121221121122111212221221111111121222112212211111111111111111", "positions_angstrom": [[9.964, 1.452, 11.469], [0.514, 7.755, 7.9], [7.578, 5.099, 5.939], [5.448, 2.96, 7.293], [10.276, 9.43, 10.225], [6.96, 9.418, 5.721], [10.217, 7.209, 11.938], [7.484, 4.238, 12.198], [2.594, 0.53, 9.404], [1.35, 4.02, 5.354], [3.633, 5.673, 14.221], [0.034, 3.964, 6.339], [1.12, 1.239, 9.598], [5.353, 7.642, 11.753], [3.249, 5.728, 5.584], [6.077, 6.374, 8.192], [7.47, 6.648, 5.365], [9.874, 6.035, 9.648], [10.016, 0.615, 10.054], [3.808, 7.034, 6.349], [5.359, 2.689, 10.918], [6.94, 3.158, 11.154], [5.039, 7.69, 5.52], [9.179, 0.048, 15.366], [1.082, 5.028, 11.51], [8.099, 0.294, 10.435], [5.645, 1.185, 10.427], [5.331, 6.17, 11.133], [6.71, 7.757, 7.625], [0.316, 5.029, 7.53], [6.685, 0.207, 9.655], [2.946, 7.12, 13.834], [4.504, 6.445, 7.723], [2.979, 3.756, 7.426], [0.284, 3.32, 16.666], [2.978, 0.271, 10.946], [8.922, 4.832, 11.777], [4.164, 3.02, 8.25], [10.094, 5.735, 11.212], [6.627, 9.821, 12.568], [4.05, 3.232, 5.102], [1.917, 6.34, 9.511], [5.555, 2.891, 5.686], [9.46, 8.624, 11.355], [9.461, 0.794, 8.533], [3.743, 1.508, 8.658], [9.966, 0.881, 7.003], [6.034, 9.258, 9.99], [0.534, 10.145, 6.69], [2.902, 4.169, 5.834], [2.411, 9.718, 8.43], [6.138, 6.12, 9.76], [6.595, 4.036, 5.174], [6.236, 5.338, 12.199], [0.008, 2.388, 6.726], [8.093, 0.906, 14.508], [7.986, 7.984, 11.127], [3.841, 5.558, 11.084], [2.347, 7.179, 12.281], [0.559, 6.25, 8.541], [9.084, 4.483, 5.773], [6.551, 8.708, 11.423], [1.488, 8.949, 7.344], [4.699, 3.582, 9.692], [8.576, 0.774, 6.193], [6.12, 1.372, 5.511], [6.996, 5.216, 7.474], [7.029, 0.372, 6.447], [2.324, 6.078, 11.067], [2.605, 8.134, 6.458], [6.599, 0.377, 8.072], [6.583, 7.89, 6.001], [9.27, 3.099, 18.403], [2.698, 8.232, 18.916], [6.294, 4.884, 22.609], [1.375, -0.364, 20.803], [4.136, 2.862, 18.506], [2.486, 8.383, 21.085], [7.952, 1.227, 19.002], [9.152, 3.134, 20.604], [2.544, 2.036, 14.692], [1.412, 1.664, 16.304], [5.268, 8.954, 18.592], [6.731, 4.96, 17.232], [3.852, 1.386, 22.573], [1.591, 8.137, 16.923], [-0.1, -0.368, 22.19], [3.905, -0.364, 20.609], [9.101, 1.385, 22.564], [2.489, 1.385, 21.094], [7.736, 4.883, 21.081], [9.099, 4.888, 22.56], [6.296, 8.379, 22.609], [2.788, 1.417, 18.992], [1.043, 1.384, 22.617], [5.151, -0.37, 22.194], [3.903, 3.133, 20.61], [2.936, 3.308, 16.934], [0.089, 1.603, 18.552], [6.622, 3.131, 20.802], [4.056, 6.495, 18.527], [5.15, 6.63, 22.187], [0.3, 6.457, 16.879], [5.15, 3.132, 22.195], [7.738, 1.382, 21.087], [8.13, 6.438, 16.917], [5.147, 1.11, 17.979], [1.373, 3.134, 20.804], [4.02, 8.324, 14.022], [8.037, 8.673, 18.899], [9.15, 6.632, 20.598], [6.622, -0.368, 20.8], [5.633, 3.962, 15.654], [7.506, 3.879, 13.732], [3.604, -0.43, 18.386], [-0.102, 3.133, 22.192], [5.154, 8.099, 15.713], [2.486, 4.885, 21.087], [1.042, 4.886, 22.611], [9.154, -0.363, 20.602], [-0.066, 4.824, 18.784], [3.9, 6.631, 20.603], [6.295, 1.38, 22.613], [9.887, -0.234, 18.632], [7.916, 4.902, 18.962], [7.931, 3.294, 16.908], [6.798, -0.375, 18.084], [3.514, 9.048, 16.578], [5.214, 4.604, 18.542], [5.442, 6.661, 17.112], [1.645, 7.63, 14.745], [-0.103, 6.633, 22.184], [0.071, 8.363, 18.398], [1.369, 6.634, 20.792], [3.852, 8.381, 22.559], [7.736, 8.382, 21.079], [1.402, 4.845, 17.428], [1.46, -0.247, 17.32], [6.62, 6.633, 20.792], [1.044, 8.38, 22.609], [9.385, 6.635, 18.426], [9.102, 8.384, 22.555], [3.851, 4.886, 22.565], [0.096, 0.797, 15.136], [7.346, 2.657, 15.173], [4.382, 0.124, 12.754], [1.657, 2.224, 12.002], [3.709, 3.634, 15.073], [2.719, 4.879, 19.014], [8.34, 0.56, 12.46], [2.788, 6.41, 16.989], [9.477, 8.922, 15.212], [6.602, 9.336, 16.196], [4.469, 2.655, 12.252], [9.556, 9.492, 12.693], [7.949, 7.838, 15.603], [6.486, 6.992, 14.696], [8.764, 0.075, 16.966], [0.12, 8.298, 13.753], [5.807, 5.297, 14.151]]}, "run_times": ["melt and quench of 2 cells with the learned potential PET-MAD, 64 runs (160 atoms): 2,382 to 5,599 s each on 4 vCPUs (AMD EPYC, Intel Xeon).", "r²SCAN relaxation, 128 runs (160 atoms): 110 to 929 s each on 16 vCPUs (AMD EPYC, Intel Xeon).", "HSE06 single point, 4 runs (160 atoms): 426 to 671 s each on 16 vCPUs (AMD EPYC)."]}